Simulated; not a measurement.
{"formula": "Ca2Hf7O16", "space_group": "R-3", "property": "orbital make-up of the electronic states", "method": {"name": "r²SCAN, with Löwdin's projections of the states", "program": "our DFT code", "known_error": "In our tests on 61 crystals, our DFT code and VASP agreed within 0.05 eV on a centre and 1 point on a share nine times in ten, but another choice of orbitals often changes a share by 10 to 60% of itself, and typically moves a centre by 0.1 eV, or by 0.3 for an early metal's d and 0.7 for a metal's p."}, "notes": ["Our DFT code projects the states on free atoms' orbitals, made orthogonal by Löwdin's method, and our own script averages over energy, so counts and shares are approximate.", "A shell's centre is the mean energy of the middle 80% of its filled states, over all its element's atoms, and its marks are the means around their 10% and 90% points. Its count includes its share of the bonds, so a formally empty shell has one too.", "What a shell has below the lowest energy that is counted, as in the 2s bands of N, O and F, is left out, so its count can be short.", "Energies are from the valence-band top, and states are counted down to −12 eV. A shell may have gaps between its marks, so its centre is a mean and needn't be a level. Weight in a distant band can pull a mark far out, and the centre too.", "The shares of the highest filled and the lowest empty state are means over any states that are degenerate with them. Those within 0.3 eV can differ, since a flatter band nearby can outweigh that state.", "The rest of the states lies in shells that aren't named, such as most elements' outer s, or in no orbital, as between the atoms. Most metals' empty p shells aren't projected on, so their neighbours' counts and shares take in part of that weight.", "The empty d shell of Ca is projected on for the shares, and not for the counts.", "The d shell of Ca is wide enough to take in part of the neighbours' states, so its weight in the filled states can be too high.", "These states are calculated without spin–orbit coupling, which would split Hf 5d.", "The remaining notes are on the crystal's structure and ground state.", "The gap in r²SCAN is typically 20 to 30% too narrow, by our tests."], "structure": {"cell": {"a": 6.327, "c": 26.355}, "sites": [["Ca", "6c", 0, 0, 0.3333], ["Hf", "3a", 0, 0, 0], ["Hf", "18f", 0.0016, 0.3725, 0.8859], ["O", "6c", 0, 0, 0.238], ["O", "6c", 0, 0, 0.4263], ["O", "18f", 0.0077, 0.2882, 0.9596], ["O", "18f", 0.0135, 0.2877, 0.1361]], "relaxed_in": "r²SCAN", "starting_structure": "a calculated one from the Materials Project"}, "values": {"filled_shells": {"Hf 5d": {"electrons_per_atom": 1.7, "centre_eV": -3.32, "lower_mark_eV": -4.8, "upper_mark_eV": -1.4}, "O 2p": {"electrons_per_atom": 5.0, "centre_eV": -2.24, "lower_mark_eV": -4.4, "upper_mark_eV": -0.6}}, "shares_within_0.3_eV_of_the_valence_band_top_percent": {"O 2p": 95, "Hf 5d": 2, "Ca 3d": 1, "the rest": 2}, "shares_within_0.3_eV_of_the_conduction_band_bottom_percent": {"Hf 5d": 67, "O 2p": 15, "Ca 3d": 7, "the rest": 11}, "shares_of_the_highest_filled_state_percent": {"O 2p": 97, "Hf 5d": 1, "the rest": 2}, "shares_of_the_lowest_empty_state_percent": {"Hf 5d": 71, "O 2p": 17, "Ca 3d": 4, "the rest": 8}}, "ground_state": {"method": "r²SCAN", "program": "our DFT code", "energy_above_hull_meV_per_atom": 3, "magnetic_order": "none"}, "run_times": {"this_property": ["Our DFT code, r²SCAN single point with density of states, 2 runs (25 atoms, 5×5×5 k-mesh, 11×11×11 k-mesh for the density of states): 50 s to 1.9 min each on 16 vCPUs.", "Of these, the runs added for the analysis of the shells used 13 vCPU-minutes.", "Of these, the runs added for the analysis of the band edges used 31 vCPU-minutes."]}}